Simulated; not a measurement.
{"formula": "Cu5P", "space_group": "C2/m", "property": "Bader charges", "method": {"name": "r²SCAN, with Bader's analysis of the density", "program": "our DFT code", "known_error": "In our tests on over 100 crystals, our DFT code's and VASP's mean charges of an element differed by 0.01 e in the median, and by about 0.3 e at most, in perchlorates, where our DFT code's match a calculation with all the electrons."}, "notes": ["Sites are numbered by element in the order of the structure's list, and are given only where an element's atoms differ by 0.05 e or more.", "A Bader charge is not an oxidation state: in a salt it's usually smaller, and in an alloy it also counts how the atoms share the space.", "Our own script averages the atoms' charges, and gives any maximum of the density on a bond between two like atoms of a non-metal or metalloid to those atoms.", "Electrons between the atoms, as in an electride, count as an atom's unless the density has a maximum there."], "caution": "The crystal's structure or ground state is in some doubt; see the notes after the results.", "structure": {"cell": {"a": 4.35, "b": 7.848, "c": 4.29, "beta": 107.07}, "sites": [["Cu", "2a", 0, 0, 0], ["Cu", "4g", 0, 0.3355, 0], ["Cu", "4h", 0, 0.1651, 0.5], ["P", "2d", 0, 0.5, 0.5]], "relaxed_in": "r²SCAN", "starting_structure": "a calculated one from the Alexandria database"}, "values": {"mean_charges_e": {"Cu": 0.11, "P": -0.56}, "charges_of_unlike_sites_e": {"Cu1": 0.09, "Cu2": 0.08, "Cu3": 0.15}, "mean_basin_volumes_Å3": {"Cu": 11.0, "P": 15.0}}, "ground_state": {"method": "r²SCAN", "program": "our DFT code", "energy_above_hull_meV_per_atom": 105, "magnetic_order": "none"}, "notes_on_the_results": {"notes": ["The remaining notes are on the crystal's structure and ground state.", "Another structure of this formula, one from Alexandria in space group Cmmm, lies 41 meV per atom below the crystal."]}, "run_times": {"this_property": ["Our DFT code, r²SCAN single point with Bader charges (6 atoms, 1,350 k-points): 56 s on 4 vCPUs (Intel Xeon)."]}}